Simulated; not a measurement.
{"formula": "CrGeWO6", "space_group": "P4_2nm", "property": "electric field gradients and quadrupole couplings", "method": {"name": "r²SCAN+U (U = 1 eV on Cr and 3 eV on W)", "program": "dft", "known_error": "In our tests on 74 crystals, none a known magnet or with a U, 83 quadrupole couplings lay typically 10% from the measured ones, but small ones can be far off, and in four salts with nearly degenerate d orbitals Fe's Mössbauer splittings were mostly 1.6 to 3 times too large."}, "notes": ["The gradients are for atoms at rest. Vzz is the tensor's principal value of largest size. A coupling is the size of eQVzz/h, for the isotope's tabulated quadrupole moment Q (Stone, IAEA, INDC(NDS)-0833, 2021). A site's number counts its element's sites in the structure's order.", "Spin–orbit coupling is left out, which can move the gradients at and beside W. In our tests it moved some heavy elements' by next to nothing, and Bi's in Bi₂Se₃ by over half.", "We haven't compared a gradient at W with measurement, so the known error doesn't cover it.", "The gradients are those of the magnetic state, whose order, uneven filling of the orbitals or slight distortion can give a site a gradient or an asymmetry that the structure's symmetry forbids. Where it makes a site's atoms differ, the largest is given. An NQR line leaves out the hyperfine field of that order, which would split it.", "The remaining notes are on the crystal's structure and ground state.", "The gap in r²SCAN+U may be too narrow, but a U on Mo or W can also open a gap in a crystal that is really a metal.", "The magnetic orders were compared without spin–orbit coupling, which is strong on W, and can change which is lowest.", "r²SCAN+U can choose the wrong magnetic order, or give one to a crystal that really has none."], "caution": "Some of these results are doubtful; see the notes after them.", "values": {"sites": {"Cr": {"Vzz_1e21_V_per_m2": -2.25, "asymmetry": 0.34, "isotope": "53Cr", "quadrupole_coupling_size_MHz": 8.17, "highest_NQR_line_MHz": 4.16}, "Ge": {"Vzz_1e21_V_per_m2": 2.63, "asymmetry": 0.45, "isotope": "73Ge", "quadrupole_coupling_size_MHz": 12.5, "highest_NQR_line_MHz": 2.04}, "W": {"Vzz_1e21_V_per_m2": -19.1, "asymmetry": 0.96}, "O1": {"Vzz_1e21_V_per_m2": -5.97, "asymmetry": 0.68, "Vzz_axis": "at right angles to c", "isotope": "17O", "quadrupole_coupling_size_MHz": 3.7, "highest_NQR_line_MHz": 1.03}, "O2": {"Vzz_1e21_V_per_m2": -6.57, "asymmetry": 0.68, "Vzz_axis": "at right angles to c", "isotope": "17O", "quadrupole_coupling_size_MHz": 4.07, "highest_NQR_line_MHz": 1.13}, "O3": {"Vzz_1e21_V_per_m2": 7.1, "asymmetry": 0.98, "isotope": "17O", "quadrupole_coupling_size_MHz": 4.4, "highest_NQR_line_MHz": 1.17}}}, "structure": {"cell": {"a": 4.509, "c": 9.015}, "sites": [["Cr", "2a", 0, 0, 0], ["Ge", "2a", 0, 0, 0.3355], ["W", "2a", 0, 0, 0.6686], ["O", "4c", 0.1912, 0.1912, 0.4971], ["O", "4c", 0.1955, 0.1955, 0.1752], ["O", "4c", 0.204, 0.204, 0.8361]], "relaxed_in": "r²SCAN+U (U = 1 eV on Cr and 3 eV on W)", "starting_structure": "a calculated one from the Alexandria database"}, "ground_state": {"method": "r²SCAN+U", "program": "dft", "energy_above_hull_meV_per_atom": 0, "magnetic_order": "antiferromagnetic"}, "notes_on_the_results": {"notes": ["By Löwdin's projections, O1's p orbital along the axis of Vzz holds 1.76 electrons, and the two across it 1.62 each on average; O2's p orbital along the axis of Vzz holds 1.77 electrons, and the two across it 1.62 each on average; O3's p orbital along the axis of Vzz holds 1.56 electrons, and the two across it 1.73 each on average. These counts move charge from anions to cations, so they compare only between sites with like neighbours, and to about 0.03 electron. In our tests an imbalance of under 0.2 electron followed the gradient poorly.", "Where the asymmetry is near 1, Vzz's sign and axis say little.", "The remaining notes are on the crystal's structure and ground state.", "The electrons with a U may settle in several states, and this is the lowest that a search found in this cell."]}, "run_times": {"this_property": ["r²SCAN+U single point with electric field gradients (18 atoms, 192 k-points, spin-polarised): 24 s on 16 vCPUs (AMD EPYC).", "r²SCAN+U single point (18 atoms, 192 k-points, spin-polarised): 34 s on 16 vCPUs (AMD EPYC).", "Together these used 15 vCPU-minutes."]}}